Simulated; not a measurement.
{"formula": "Sn2S3", "space_group": "P2_1/m", "property": "electric field gradients and quadrupole couplings", "method": {"name": "r²SCAN+rVV10", "program": "dft", "known_error": "In our tests on 74 crystals, 83 quadrupole couplings of various elements lay typically 10% from the measured ones, and within 25% four times in five, though small ones can be far off."}, "notes": ["The gradients are for atoms at rest. Vzz is the tensor's principal value of largest size. A coupling is the size of eQVzz/h, for the isotope's tabulated quadrupole moment Q (Stone, IAEA, INDC(NDS)-0833, 2021). A site's number counts its element's sites in the structure's order.", "Spin–orbit coupling is left out, which can move the gradients at and beside Sn. In our tests it moved some heavy elements' by next to nothing, and Bi's in Bi₂Se₃ by over half."], "caution": "Some of these results are doubtful; see the notes after them.", "values": {"sites": {"Sn1": {"Vzz_1e21_V_per_m2": -9.39, "asymmetry": 0.3}, "Sn2": {"Vzz_1e21_V_per_m2": 7.34, "asymmetry": 0.6}, "S1": {"Vzz_1e21_V_per_m2": -11.1, "asymmetry": 0.84, "Vzz_axis": "at 83° to its shortest bond (to Sn)", "isotope": "33S", "quadrupole_coupling_size_MHz": 18.6, "highest_NQR_line_MHz": 10.4}, "S2": {"Vzz_1e21_V_per_m2": -4.31, "asymmetry": 0.92, "Vzz_axis": "at 63° to its shortest bond (to Sn)", "isotope": "33S", "quadrupole_coupling_size_MHz": 7.23, "highest_NQR_line_MHz": 4.1}, "S3": {"Vzz_1e21_V_per_m2": 6.12, "asymmetry": 0.07, "Vzz_axis": "towards a neighbouring Sn", "isotope": "33S", "quadrupole_coupling_size_MHz": 10.3, "highest_NQR_line_MHz": 5.14}}}, "structure": {"cell": {"a": 7.651, "b": 3.755, "c": 8.511, "beta": 98.19}, "sites": [["Sn", "2e", 0.1163, 0.25, 0.3408], ["Sn", "2e", 0.6715, 0.25, 0.1319], ["S", "2e", 0.1152, 0.25, 0.8987], ["S", "2e", 0.5564, 0.25, 0.8297], ["S", "2e", 0.7972, 0.25, 0.4401]], "relaxed_in": "r²SCAN+rVV10", "starting_structure": "a calculated one from the Alexandria database"}, "ground_state": {"method": "r²SCAN+rVV10", "program": "dft", "energy_above_hull_meV_per_atom": 72, "magnetic_order": "none"}, "notes_on_the_results": {"notes": ["By Löwdin's projections, S1's p orbital along the axis of Vzz holds 1.73 electrons, and the two across it 1.43 each on average; S2's p orbital along the axis of Vzz holds 1.62 electrons, and the two across it 1.48 each on average; S3's p orbital along the axis of Vzz holds 1.44 electrons, and the two across it 1.59 each on average. These counts move charge from anions to cations, so they compare only between sites with like neighbours, and to about 0.03 electron. In our tests such counts followed large changes of a gradient, but not always those of about 10%.", "Where the asymmetry is near 1, Vzz's sign and axis say little.", "The remaining notes are on the crystal's structure and ground state.", "The crystal lies 72 meV per atom above another structure of this formula, a measured one (COD 9011236) in space group Pnma.", "At its size, the gap in r²SCAN+rVV10 is typically 20 to 40% too narrow, by our tests, and can be under half the real one."]}, "run_times": {"this_property": ["r²SCAN+rVV10 single point with electric field gradients (10 atoms, 150 k-points): 15 s on 4 vCPUs (AMD EPYC).", "r²SCAN+rVV10 single point (10 atoms, 150 k-points): 22 s on 4 vCPUs (AMD EPYC).", "Together these used 2.5 vCPU-minutes."]}}